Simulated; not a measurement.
{"title": "Electromigration: the electrons' wind on Al as it jumps into a vacancy of HfAl", "method": "Plane-wave PAW DFT, at 570 eV with a Fermi–Dirac smearing of 0.1 eV and no spin–orbit coupling, in a cell of 128 sites at the cold lattice. r²SCAN relaxed this named jump's ends, from shaken starts, and its path, by a nudged elastic band of five images that also tried three routes to the side, and searched its start and top for lower electronic states. Other routes through the crystal weren't searched here. On a spline through that band, and with no further relaxation, 17 images gave self-consistent Hamiltonians on 4×4×4 k-points, which the program projected on s, p and d orbitals on 2×2×2. The highest energy is that of a parabola through the top three. The wind is from our own script, and not from that program. It sets each Hamiltonian into the infinite crystal, solves for the scattered waves at the Fermi level (broadened by 0.06 eV) to all orders, fills them as a current would with one relaxation time for all, and sums their work on the atom and its yielding neighbours. Between images it interpolates the Hamiltonians by a cubic, and takes more points of that wherever the force peaks. PBEsol, RPBE and LAK take the same path, scaled to each one's own volume of the crystal, and start from the same spin state. This is a jump in the bulk, whereas atoms in a thin line mostly move along its boundaries and faces. LAK's energies aren't given.", "our tests": "From cells of 64 sites to ones of 108 or 125, r²SCAN's K changed by 1 to 11% for the own atoms of Al, Cu and Mo, by 9 µΩ·cm (over half of a value near zero) for Rh's, and by 40% for Ni in NiAl. From about 100 sites to twice as many, it changed by 7% for that jump and by 4% for one of Al in CuAl2. Twice as many images changed it by 2% or less for Mn in Cu and Nb in Al3Nb, by 3 and 12 µΩ·cm (17% and nearly all, of values near zero) for Ir in IrAl and Rh in RhSi, and by 6 to 48% for Co in Cu, Rh, Ir, W and Co2Si, whose electronic state seems to switch on the way. A band of 11 images changed it by at most 5% in five crooked jumps, and twice the broadening raised Mo's by 11%. On unrelaxed jumps in PBEsol, a rough second route through the program's own linear response gave the force at the top within about 15% in Cu and Al and 35% in Mo. The single relaxation time is untested, and matters most where electrons and holes nearly cancel.", "lab check": "This method missed its lab check. Against 14 firmly measured effective charges times resistivities, nearly all in noble or simple metals, the main method had the wrong sign in 1 (sodium, whose cold cell distorted), and erred by a factor of 1.7 on average, with a wrong sign counted as tenfold. Against 14 less certain ones it had the wrong sign in 4, and the factor was 3.3. In transition metals its sign was wrong in 3 of 4. Most measurements include the direct force, and laboratories differ severalfold. We found none for Ru, Mo, Rh, Ir, W or a compound.", "host": {"formula": "HfAl", "structure": "CrB type", "space group": "Cmcm (63)", "a, b and c in r²SCAN, Å": [3.251, 10.82, 4.271]}, "jump": {"sites": "from the Al site to another", "length, Å": 4.18, "in units of a, b and c": [1.0, 0.14, 0.5], "its path, in r²SCAN": "With its copies this jump leads only within layers. By itself it then carries matter only that way, so K along the jump needn't be that of the drift. The path bends 0.7 Å off the straight line."}, "result": {"about": "K is the current's work over the whole jump, divided by the jump's length, the charge e and the current density. It's negative where the atom is pushed along the electrons' flow, towards the anode, and K over the metal's resistivity is the wind's part of this jump's effective charge Z*. The field's direct force isn't in it. An element's measured Z* combines all the jumps that carry it through the crystal, and a solute's also has the flow of vacancies around it.", "the wind's coefficient K, in µΩ·cm, for a current along the jump": {"r²SCAN": -44, "PBEsol": -53, "RPBE": -46, "LAK": -40}, "K with the Fermi level 0.05 eV lower and higher, in r²SCAN": [-52, -36], "direction": "As calculated, with the current along the jump, the wind pushes it along the electrons' flow in each method, and their range is 28% of their mean. K's real sign may be the opposite, since this method often had the wrong sign against the few, uncertain measurements in transition metals. This record's doubts may reach the sign too.", "K for other currents, over the jump's length in their direction, in r²SCAN": {"along a": 15, "along c": -138}, "the size of its mean force at 10 MA/cm², in r²SCAN, eV/µm": 0.044, "the highest energy over the start, with no current, eV": {"r²SCAN": 5.08, "PBEsol": 4.77, "RPBE": 4.58}, "rates": {"about": "The common logarithm of (kT/h) exp(−E/kT), per second, for this jump once the vacancy is there, with the highest energy as E. The prefactor is assumed, so it may be a power of ten or two off. In our tests, larger cells changed such barriers by up to 7%, or by up to about 2.5 powers of ten at 105 °C.", "105 °C": {"r²SCAN": -54.8, "PBEsol": -50.7, "RPBE": -48.1}, "400 °C": {"r²SCAN": -24.9, "PBEsol": -22.6, "RPBE": -21.1}}}, "along the path, in r²SCAN": {"the atom's progress along the jump at each image, Å": [0.01, 0.16, 0.33, 0.54, 0.8, 1.1, 1.41, 1.73, 2.06, 2.39, 2.7, 3.0, 3.28, 3.53, 3.76, 3.97, 4.16], "energy at each image, eV": [0.0, 0.14, 0.54, 1.19, 2.15, 3.28, 4.27, 4.9, 5.08, 4.8, 4.12, 3.2, 2.22, 1.31, 0.61, 0.16, 0.0], "K in each stretch between images, µΩ·cm": [250, 144, 21, -75, -159, -210, -173, -66, 43, 48, -8, -40, -50, -61, -73, -77], "its nearest atoms in r²SCAN, Å": {"at the start": ["1 Al at 2.61", "1 Al at 2.62", "1 Hf at 2.85", "2 Hf at 2.87", "1 Hf at 2.88", "1 Hf at 2.89", "1 Hf at 2.99", "1 Hf at 3.01"], "at the top": ["1 Al at 2.38", "1 Hf at 2.53", "1 Hf at 2.58", "1 Al at 2.63"]}, "the whole defect's resistivity, µΩ·cm per at.%": {"by our script, with Ziman's formula, along the jump": {"at the start": 22.9, "at the middle image": 49.0}, "at the start, as a mean over directions": {"by that formula": 30.5, "by the program's own solver, in r²SCAN": 27.5}}}, "series": ["The electrons' wind on the host atoms in conductors for wiring"], "structures, in r²SCAN": {"crystal": {"primitive vectors, Å": [[3.2514, 0.0, 0.0], [0.0, 0.0, 4.271], [1.6257, -5.4098, 0.0]], "atoms, Å": ["Hf 1.6257 -3.6478 1.0678", "Hf 3.2514 -1.762 3.2033", "Al 1.6257 -0.7598 1.0678", "Al 3.2514 -4.6501 3.2033"], "supercell, in primitive vectors": [[-1, 2, 2], [-1, -2, 2], [4, -2, 0]]}, "the jump's two sites, Å": [[1.6257, -0.7598, 1.0678], [4.8771, 0.7598, 3.2033]], "the atom and its nearest at the start, from its first site": ["Al 0.008 0.001 0.013", "Al -0.071 1.515 2.137", "Al 0.024 1.52 -2.122", "Hf 1.62 -0.994 2.136", "Hf 1.633 -1.002 -2.128", "Hf -1.619 -1 -2.127", "Hf -1.645 -1.019 2.137", "Hf 0 -2.885 0", "Hf 1.63 2.513 0.043", "Hf -1.632 2.53 -0.018", "Al 3.251 0.057 0.053", "Al -3.261 -0.001 -0.002", "Al 3.252 1.515 -2.112", "Al -3.25 1.522 2.137", "Al -3.251 1.515 -2.134", "Al 0.01 0.001 4.26", "Al 0.006 0.002 -4.266", "Hf 3.251 -2.861 0.021", "Hf -3.255 -2.89 0.01"], "the atom and its nearest at the top, from its first site": ["Al 1.173 0.938 1.501", "Al -0.841 1.951 2.269", "Hf 1.743 -1.392 2.308", "Hf 1.656 2.809 -0.205", "Al 3.245 0.072 0.131", "Al 0.017 0.066 4.157", "Hf 1.576 2.548 4.151", "Hf -1.588 -0.969 2.026", "Al 3.263 0.08 4.169", "Hf -1.69 2.526 -0.208", "Hf 0.074 4.527 2.077", "Al 0.058 1.459 -2.1", "Hf 1.621 -0.997 -2.076", "Hf 3.231 4.445 2.128", "Al 3.245 1.513 -2.113", "Hf 0.04 -2.932 0.06", "Hf 4.911 -1.063 2.148", "Hf 4.876 2.547 0.008", "Hf -1.726 2.575 4.616", "Hf 3.242 -2.888 0.013", "Al -3.381 1.516 2.122"]}, "notes_on_the_results": {"doubts": ["Another atom moves 0.9 Å from its site on the way."]}, "run_times": ["r²SCAN relaxation of the perfect crystal (4 atoms): 24 s on 8 vCPUs (AMD EPYC).", "r²SCAN relaxations and nudged elastic band in the DFT code, in which at least one calculation stopped for want of memory (127 atoms): 10,560 s on 16 vCPUs (AMD EPYC 9755).", "r²SCAN relaxations and nudged elastic band in the DFT code (127 atoms): 373 s on one H100.", "r²SCAN single points along a jump, with their models in local orbitals, in the DFT code (127 atoms): 9,642 s on 32 vCPUs (AMD EPYC).", "PBEsol stresses of the perfect crystal, for its volume, in the DFT code (4 atoms): 81 s on 8 vCPUs (AMD EPYC).", "PBEsol single points along a jump, with their models in local orbitals, in the DFT code (127 atoms): 14,177 s on 32 vCPUs (Intel Xeon).", "RPBE stresses of the perfect crystal, for its volume, in the DFT code (4 atoms): 79 s on 8 vCPUs (AMD EPYC).", "RPBE single points along a jump, with their models in local orbitals, in the DFT code (127 atoms): 14,589 s on 32 vCPUs (Intel Xeon).", "LAK stresses of the perfect crystal, for its volume, in the DFT code (4 atoms): 68 s on 8 vCPUs (AMD EPYC).", "LAK single points along a jump, with their models in local orbitals, in the DFT code (127 atoms): 10,318 s on 32 vCPUs (AMD EPYC).", "r²SCAN residual resistivity in the DFT code, in which at least one calculation stopped for want of memory: 129 s on 16 vCPUs (Intel Xeon 6975P-C).", "r²SCAN residual resistivity in the DFT code (127 atoms): 35 s on one H100."]}